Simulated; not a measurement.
{"material": "amorphous Hf₅₆Si₃₉Y₅ oxide", "family": "amorphous high-κ oxides", "design": {"base": "Hf", "second": "Y", "second_percent": 5, "third": "Si", "third_percent": 39, "fourth": null, "fourth_percent": 0, "nitrogen": 0}, "nominal_atomic_percent": {"Hf": 18.82, "O": 66.39, "Si": 13.11, "Y": 1.68}, "method": "One cell of this glass, which learned potentials quenched from the melt and DFT then relaxed. One cell's values scatter about the glass's. Springs kept the hot anions from pairing. So fast a quench leaves more disorder than a real glass has, and the composition may really crystallise or unmix. VASP then calculated the cells in r²SCAN+rVV10 at one k-point, without spin. A cell counts as relaxed if no force is over 0.15 eV/Å. A learned potential proposes how the ions follow a strain or a field, and directions in which it slides are pinned. That can leave one cell's modulus a fifth too high. The moduli are Voigt's averages, an upper bound. Neighbours are counted within 1.32 times the cation's usual distance to its three nearest anions, and their means are over the cations. The mean bond length averages each kind of bond's median. The formation energy is from the elements' crystals and molecules, whose runs had their own cutoff and k-meshes, with no correction. The electrons' responses are plain r²SCAN's. The spectrum is of independent electrons on a finer mesh, with the empty bands raised by HSE06's shift. Tauc's line is fitted where α is 30,000 to 200,000 per cm, and no gap is given where it ends well below the cells' lowest transitions. The index is at 633 nm, from ε∞ in a finite field, with that spectrum's dispersion.", "check_against_measurements": {"summary": "Against measurements on dense films and bulk glasses of oxides and oxynitrides, this method's mean error, and its root-mean-square error in a change, were: density 1% low and 5% (45 cases); Young's modulus 18% low and 21% (29 cases); index 1% high and 3% (34 cases); dielectric constant κ 3% low and 37% (76 cases); Tauc gap 13% low and 23% (31 cases, and 1 with no value). Over amorphous materials of all sorts, they were 1% high and 2% for 50 bond lengths, and 1% high and 13% for 53 coordination numbers. No formation energy or thermal conductivity was compared.", "properties": {"density": {"bar": "met", "least_change_taken_as_resolved": "12%"}, "Young's modulus": {"bar": "missed, with an error in a change of 21% (23% among films), against a bar of 11% and 64% for predicting no change", "least_change_taken_as_resolved": "26%"}, "refractive index": {"bar": "missed, with an error in a change of 4.1% among films, against a bar of 3.5% and 19% for predicting no change", "least_change_taken_as_resolved": "7%"}, "dielectric constant κ": {"bar": "missed, with an error in a change of 37% (45% among films), against a bar of 15% and 90% for predicting no change", "least_change_taken_as_resolved": "57%"}, "Tauc gap": {"bar": "missed, with an error in a change of 23%, against a bar of 9% and 39% for predicting no change", "least_change_taken_as_resolved": "26%"}, "mean bond length": {"bar": "missed, with an error in a change of 2.7% among films, against a bar of 2% and 22% for predicting no change", "least_change_taken_as_resolved": "4%"}, "mean coordination number": {"bar": "missed, with an error in a change of 13% (15% among films), against a bar of 10% and 69% for predicting no change", "least_change_taken_as_resolved": "17%"}}}, "atoms_in_the_cell": {"Hf": 19, "O": 67, "Si": 13, "Y": 2}, "density_g_per_cm3": 6.43, "youngs_modulus_gpa": 111.844, "mean_coordination": 5.324, "mean_bond_length_angstrom": 1.984, "formation_energy_ev_per_atom": -3.394, "static_dielectric_constant": 11.988, "refractive_index": 1.865, "tauc_gap_ev": 5.809, "bulk_modulus_gpa": 91.822, "shear_modulus_gpa": 43.117, "electronic_dielectric_constant": 3.397, "hse06_gap_between_levels_at_gamma_ev": 5.746, "failures": [], "structure_from_the_learned_potential": {"cubic_cell_side_angstrom": 10.888, "positions_angstrom": {"Hf": [[9.073, 6.491, 8.906], [0.903, 9.161, 2.024], [6.928, 7.048, 6.331], [10.617, 1.17, 7.944], [1.691, 10.547, 4.764], [9.221, 1.032, 0.531], [2.44, 9.961, 8.02], [3.314, 1.863, 9.634], [2.945, 1.936, 6.545], [4.994, 3.932, 2.857], [5.03, 4.233, 6.573], [6.221, 5.659, 0.561], [5.323, 1.007, 4.167], [8.332, 8.182, 0.927], [9.178, 8.181, 4.195], [5.752, 8.679, 3.051], [0.305, 5.825, 2.639], [8.209, 3.669, 3.396], [1.056, 4.382, 8.478]], "O": [[6.838, 3.364, 7.23], [5.506, 1.768, 9.75], [0.38, 1.107, 4.279], [9.098, 1.935, 2.823], [0.528, 9.463, 8.405], [10.356, 5.065, 9.299], [3.928, 3.082, 8.076], [9.447, 2.879, 7.679], [1.234, 2.616, 7.548], [10.576, 6.704, 4.64], [7.502, 7.807, 8.218], [5.103, 9.933, 4.716], [9.632, 8.204, 10.025], [5.693, 8.961, 9.924], [1.418, 0.327, 6.64], [7.801, 8.692, 2.882], [2.971, 3.982, 5.9], [4.947, 2.176, 5.855], [1.951, 6.63, 5.8], [3.944, 0.547, 7.846], [1.132, 7.315, 9.945], [3.032, 9.198, 6.052], [2.288, 10.676, 2.605], [8.067, 8.98, 5.8], [0.774, 9.597, 0.141], [7.962, 6.692, 4.704], [10.091, 7.768, 2.098], [9.057, 10.552, 4.233], [9.407, 0.253, 6.72], [1.744, 2.179, 1.583], [10.352, 10.818, 2.011], [0.514, 4.89, 6.402], [3.6, 6.739, 10.827], [1.822, 7.252, 1.964], [2.557, 5.658, 8.598], [3.994, 2.045, 2.809], [0.455, 9.136, 4.034], [1.864, 0.634, 9.238], [8.3, 5.445, 7.287], [7.35, 1.902, 0.482], [7.974, 6.449, 10.696], [3.189, 8.31, 8.757], [4.009, 8.376, 2.128], [5.5, 8.793, 7.142], [9.53, 4.879, 2.628], [3.245, 0.875, 4.834], [5.092, 3.587, 0.708], [6.431, 2.533, 3.393], [9.772, 0.687, 9.616], [1.029, 4.747, 1.16], [3.719, 0.792, 0.513], [1.83, 3.262, 10.117], [5.27, 7.591, 4.935], [5.534, 5.969, 7.194], [6.86, 4.261, 10.034], [4.255, 5.723, 2.1], [7.059, 10.511, 8.421], [5.251, 4.643, 4.658], [6.363, 7.552, 1.344], [8.054, 10.107, 0.524], [7.0, 0.62, 5.572], [1.582, 4.822, 3.836], [10.364, 2.673, 0.446], [10.397, 7.2, 7.339], [5.734, 10.606, 2.442], [8.576, 3.71, 5.294], [6.828, 4.795, 2.214]], "Si": [[0.301, 6.567, 6.139], [1.893, 5.026, 5.372], [0.942, 3.241, 0.651], [3.408, 6.995, 1.558], [8.386, 3.826, 6.902], [2.94, 1.158, 1.903], [6.449, 9.038, 8.53], [0.271, 8.699, 9.795], [9.993, 0.726, 3.404], [6.27, 2.915, 10.668], [4.594, 8.833, 5.785], [8.314, 10.597, 5.712], [2.663, 6.993, 9.494]], "Y": [[6.12, 1.32, 7.564], [5.958, 10.757, 0.228]]}}, "structure_relaxed_by_dft": {"cubic_cell_side_angstrom": 10.894, "positions_angstrom": {"Hf": [[9.065, 6.473, 8.925], [0.896, 9.178, 2.022], [6.949, 7.049, 6.323], [10.649, 1.146, 7.956], [1.7, 10.546, 4.76], [9.22, 1.034, 0.537], [2.438, 9.974, 8.016], [3.306, 1.872, 9.632], [2.944, 1.94, 6.537], [4.988, 3.936, 2.863], [5.037, 4.228, 6.594], [6.219, 5.672, 0.565], [5.328, 1.004, 4.176], [8.338, 8.189, 0.922], [9.184, 8.197, 4.186], [5.762, 8.679, 3.065], [0.298, 5.836, 2.635], [8.201, 3.678, 3.398], [1.052, 4.386, 8.476]], "O": [[6.851, 3.357, 7.226], [5.504, 1.77, 9.757], [0.386, 1.102, 4.285], [9.093, 1.937, 2.835], [0.521, 9.481, 8.396], [10.364, 5.063, 9.32], [3.938, 3.093, 8.087], [9.478, 2.878, 7.682], [1.254, 2.608, 7.564], [10.58, 6.714, 4.634], [7.512, 7.799, 8.219], [5.118, 9.937, 4.734], [9.631, 8.201, 10.027], [5.715, 8.966, 9.935], [1.42, 0.323, 6.636], [7.805, 8.709, 2.874], [2.969, 3.985, 5.918], [4.944, 2.175, 5.868], [1.948, 6.635, 5.805], [3.927, 0.559, 7.864], [1.131, 7.33, 9.936], [3.037, 9.203, 6.052], [2.294, 10.685, 2.6], [8.067, 8.975, 5.803], [0.76, 9.604, 0.135], [7.972, 6.695, 4.684], [10.095, 7.778, 2.095], [9.068, 10.552, 4.244], [9.419, 0.238, 6.738], [1.742, 2.192, 1.586], [10.358, 10.823, 2.016], [0.514, 4.886, 6.395], [3.594, 6.757, 10.834], [1.822, 7.265, 1.971], [2.561, 5.661, 8.601], [3.993, 2.043, 2.816], [0.457, 9.139, 4.034], [1.842, 0.635, 9.242], [8.321, 5.439, 7.29], [7.356, 1.911, 0.479], [7.976, 6.45, 10.71], [3.196, 8.324, 8.755], [4.018, 8.387, 2.138], [5.508, 8.79, 7.15], [9.536, 4.873, 2.621], [3.256, 0.867, 4.836], [5.091, 3.592, 0.713], [6.427, 2.544, 3.405], [9.784, 0.69, 9.63], [1.034, 4.763, 1.158], [3.716, 0.804, 0.508], [1.82, 3.268, 10.118], [5.279, 7.593, 4.933], [5.552, 5.974, 7.191], [6.855, 4.272, 10.032], [4.259, 5.732, 2.096], [7.076, 10.507, 8.403], [5.243, 4.642, 4.671], [6.367, 7.56, 1.349], [8.059, 10.119, 0.529], [7.005, 0.617, 5.579], [1.589, 4.831, 3.831], [10.363, 2.673, 0.463], [10.402, 7.199, 7.349], [5.736, 10.61, 2.455], [8.59, 3.709, 5.296], [6.819, 4.802, 2.226]], "Si": [[0.291, 6.567, 6.138], [1.9, 5.031, 5.371], [0.936, 3.253, 0.651], [3.407, 7.008, 1.563], [8.405, 3.818, 6.907], [2.935, 1.166, 1.901], [6.465, 9.034, 8.531], [0.26, 8.71, 9.787], [9.997, 0.73, 3.41], [6.27, 2.922, 10.67], [4.601, 8.83, 5.794], [8.322, 10.596, 5.728], [2.663, 7.004, 9.493]], "Y": [[6.118, 1.312, 7.573], [5.957, 10.765, 0.242]]}}, "run_times": ["melt and quench on the learned potential PET-MAD-S 1.6 (with VASP's single points, to correct its pressure), 6 runs (98 to 101 atoms): 5,894 to 10,644 s each on 4 vCPUs (AMD EPYC).", "r²SCAN+rVV10 relaxation in VASP, 6 runs (98 to 101 atoms): 284 to 994 s each on 16 vCPUs (AMD EPYC, Intel Xeon).", "r²SCAN response to a field in VASP, 4 runs (98 to 101 atoms): 1,356 to 2,168 s each on 16 vCPUs (AMD EPYC, Intel Xeon).", "r²SCAN+rVV10 force constants in VASP, 4 runs (98 to 101 atoms): 772 to 1,428 s each on 16 vCPUs (AMD EPYC).", "r²SCAN+rVV10 elastic constants in VASP, 6 runs (98 to 101 atoms): 463 to 1,223 s each on 16 vCPUs (AMD EPYC, Intel Xeon).", "HSE06 levels in VASP, 4 runs (98 to 101 atoms): 163 to 280 s each on 16 vCPUs (AMD EPYC, Intel Xeon).", "r²SCAN optical spectrum in VASP, 4 runs (98 to 101 atoms): 575 to 790 s each on 16 vCPUs (AMD EPYC, Intel Xeon)."]}